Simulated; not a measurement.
{"formula": "La2FeZn2Ge4", "space_group": "I4/mmm", "property": "magnetic ground state among collinear orders", "method": {"name": "r²SCAN", "program": "dft", "known_error": "On metals of V to Ni other than oxides and halides in our tests, it told rightly whether a magnet has a net moment or is an antiferromagnet in 82 of 96, made strong magnets' net moments 14% too large on average, and gave moments to 13 of 22 that have no magnetic order. Its competing phases and elements may have used any of our builds. Put on one zero, their energies agreed within 0.13 meV per atom in nine of ten, but about one magnetic run in fifty ended in another state."}, "notes": ["The moments are spins alone, and a site's is that within a sphere whose radius is about 0.4 of its atom's shortest bond.", "r²SCAN puts the magnetic metals Cr, Fe and Co too low in energy beside many of their compounds, so one that has been made can seem unstable, most of all where that element is among its competing phases.", "Plain r²SCAN's moments in the antiferromagnetic metals that we tested were about right where the measured ones are large, but 1 to 2 μB too high where those are about 2 μB or less. Plain r²SCAN also gives moments, small or large, to many metals that have no magnetic order."], "caution": "Some of these results are doubtful; see the notes after them.", "values": {"magnetic_order": "antiferromagnetic", "kind_of_order_is_decided_in_this_method": true, "net_moment_μB_per_formula_unit": 0.0, "site_moments_μB": {"Fe": [2.9, -2.9]}, "list_of_orders": [{"order": "the ground state's order (spins opposed in 2/3 of the Fe–Fe pairs at 6.33 Å)", "energy_meV_per_magnetic_atom": -115}, {"order": "spins opposed in half of the Fe–Fe pairs at 6.33 Å", "energy_meV_per_magnetic_atom": -26}, {"order": "parallel spins", "energy_meV_per_magnetic_atom": 0}, {"order": "no moments", "energy_meV_per_magnetic_atom": 711}]}, "structure": {"cell": {"a": 6.326, "c": 8.949}, "sites": [["La", "4d", 0, 0.5, 0.25], ["Fe", "2a", 0, 0, 0], ["Zn", "4e", 0, 0, 0.2895], ["Ge", "8h", 0.2832, 0.2832, 0]], "relaxed_in": "r²SCAN", "starting_structure": "a calculated one from the Alexandria database"}, "ground_state": {"method": "r²SCAN", "program": "dft", "energy_above_hull_meV_per_atom": 114}, "notes_on_the_results": {"notes": ["By their coarse meshes of k-points, the list's energies can be several meV off.", "Spins are opposed in 2/3 of the Fe–Fe pairs at 6.33 Å and in none at 8.95 Å. The spins form alternating (110) layers, 4.5 Å apart. With its spins parallel, the net moment is 2.85 μB per formula unit, which counts the spin outside the spheres too.", "This is the lowest state found from five collinear starts. The list's distances and energies, per Fe, are from rougher runs with fewer k-points, on the structure relaxed from parallel spins. With the two compared states relaxed and with the full k-points, this state lies 116 meV per Fe below parallel spins. The list leaves out further states, from −13.8 up."]}}